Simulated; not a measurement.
{"fragment": "cyclo[C(CCH3)CHCH(O)CHCH]", "formula": "C7H7O", "face": "Ru(10-11)", "about": "Part of a network of reactions for the thermal atomic layer deposition of Ru on itself. The slab was cut from the crystal at rev-vdW-DF2's lattice (a = 2.711, c = 4.276 Å), and is 6.5 Å thick, with its lowest 50% of atoms held. In rev-vdW-DF2 its surface energy is 10% above that of the lowest face that was tried, (0001). In rev-vdW-DF2's tests of this slab with Cl, CO and an adatom, a finer k-mesh than the energies' moved an energy of adsorption by up to 0.02 eV (1.0%), a wider cell (where the site was the same) by 0.008 eV (0.4%), and more held layers by 0.09 eV (4.8%), where the percentages are of those energies' mean size.", "method": "Plane-wave PAW DFT. rev-vdW-DF2 made the structures and vibrations, from starts that learned potentials proposed, and r²SCAN+rVV10, optB88-vdW and RPBE are single points on those structures. optB88-vdW is close kin to rev-vdW-DF2, so their agreement shows little, and RPBE has no dispersion, so it binds large fragments too weakly. A star marks what is adsorbed. Each fragment is alone in its cell on a clean face, where a film that grows is crowded and rough. Energies are electronic, with no zero-point energy unless they say so. The slab is Ru56, with its lowest 28 atoms held, in a cell of 0.93 nm² by 22.5 Å, with a dipole correction. Its k-mesh is 2×2 shifted for structures and 3×3 for energies, which are extrapolated from a Gaussian smearing of 0.2 eV. Each energy had a search for lower electronic states. rev-vdW-DF2's also tested for a magnet, and the other methods have spin only where it found one. Free molecules and solids were relaxed in rev-vdW-DF2 too, in cells and meshes of their own, and each method has one cutoff for them and the slab. Atoms count as bonded within 1.22 times the sum of their covalent radii plus 0.1 Å, and hollows of different stacking aren't told apart. Wavenumbers are with the slab held still, so by the reduced mass the stretch of a bond to one of its atoms is too low, by up to about half where that atom is much the lighter.", "search": "The learned potential PET-MAD relaxed 112 starts, which were made by docking it at random sites. It then tried 96 changes to the lowest. Another learned potential relaxed 144 more starts. DFT relaxed 5 of the proposed structures.", "known_errors": ["Against 9 binding energies of H, O and small molecules on Ru, Rh and Ir, derived from measurements, the mean absolute error was 0.33 eV (29% of the mean size) in rev-vdW-DF2, 0.49 (43%) in r²SCAN+rVV10, 0.33 (29%) in optB88-vdW and 0.29 (25%) in RPBE. In rev-vdW-DF2, all of them were too strong. RPBE's error is mostly that of NH₃ and two alkanes, which it binds too weakly or not at all. In rev-vdW-DF2, 7 differences between them of over 0.2 eV (0.61 on average) were 25% off, and 100% had the right sign. So rev-vdW-DF2 missed our pass mark (0.2 eV and 25%, with differences under 50% off and 85% right in sign). Trends between faces are barely tested. No measured case had a halogen, a precursor or a large ligand, or was on Mo or a compound.", "A random 75 early fragments were searched again, about three times as hard and from another seed. In rev-vdW-DF2 that found a state over 0.1 eV lower (3% of a mean formation energy) in 6 of them, by at most 0.8 eV. The larger ones among them had had about 50 to 65 starts on PET-MAD, where later ones have 112."], "first_starts_that_became_something_else_on_PET-MAD": {"cyclo[C(CCH3)CHC(O)CHCH]* + H*": 23, "cyclo[C(CCH3)CCH(O)CHCH]* + H*": 3, "cyclo[C(CCH3)CCHCH(O)CH]* + H*": 2, "CH3CC(CHC)CHCHO* + H*": 2, "others": 15}, "formation_energy_eV": {"reaction": "7 CH4(g) + H2O(g) → cyclo[C(CCH3)CHCH(O)CHCH]* + 11.5 H2(g)", "rev-vdW-DF2": 5.27, "r²SCAN+rVV10": 5.94, "optB88-vdW": 5.4, "RPBE": 8.41, "range": "3.14 eV, 50% of their mean size (0.67 eV without RPBE)", "signs": "agree"}, "in_rev-vdW-DF2": {"bonded": "C to 2 Ru; C to 1 Ru (×4); O to 2 Ru", "bonds_to_the_slab_Å": {"C5–Ru(s)": [2.08, 2.12], "C6–Ru(s)": [2.21], "C7–Ru(s)": [2.26], "C9–Ru(s)": [2.13], "O13–Ru(s)": [2.09, 2.11], "C14–Ru(s)": [2.15]}, "own_bonds_Å": {"C1–C5": 1.51, "C5–C6": 1.48, "C6–C7": 1.5, "C7–C9": 1.45, "C9–C11": 1.53, "C11–O13": 1.45, "C6–C14": 1.46, "C11–C14": 1.52}, "bader_charge_e": -1.14, "bader_charges_e": {"C1": 0.03, "C5": -0.29, "C6": -0.1, "C7": -0.15, "C9": -0.13, "C11": 0.47, "O13": -0.96, "C14": -0.15}, "work_function_eV": {"clean": 5.2, "with_it": 4.25}, "d_band_centre_of_the_bonded_atoms_when_clean_eV": -1.38, "largest_move_of_a_slab_atom_Å": 0.13, "wavenumbers_cm-1": "118 129 152 188 219 243 322 357 367 369 424 472 504 546 595 628 711 770 802 845 864 900 920 952 957 992 1026 1038 1123 1156 1212 1229 1248 1285 1315 1344 1372 1412 2832 2873 2913 2925 2947 2958 3066", "poses_and_their_eV_above_it_on_the_structures_mesh": [["C to 2 Ru; C to 1 Ru (×4); O to 2 Ru", 0.0], ["C to 2 Ru; C to 1 Ru (×4); O to 2 Ru", 0.07], ["C to 2 Ru (×2); C to 1 Ru (×3); O to 2 Ru", 0.14], ["C to 2 Ru (×2); C to 1 Ru (×3); O to 2 Ru", 0.22], ["C to 2 Ru (×2); C to 1 Ru (×3); O to 1 Ru", 0.3]], "structure_Å": "C1 0.00 0.00 2.68; H2 0.67 -0.84 2.40; H3 -0.89 -0.45 3.14; H4 0.53 0.59 3.45; C5 -0.38 0.87 1.50; C6 -1.35 1.97 1.68; C7 -2.82 1.89 1.90; H8 -3.29 0.98 2.32; C9 -3.33 3.22 2.16; H10 -4.22 3.40 2.77; C11 -2.16 4.19 2.27; H12 -2.02 4.52 3.32; O13 -2.33 5.42 1.52; C14 -0.97 3.37 1.80; H15 0.04 3.60 2.20; Ru(s) -1.17 0.18 -0.29; Ru(s) 1.06 1.49 0.06; Ru(s) -1.16 2.95 -0.29; Ru(s) -3.83 2.85 0.12; Ru(s) -1.21 5.63 -0.25; Ru(s) -3.86 5.61 0.10"}, "run_times": ["a search for a fragment's poses with the learned potential PET-MAD (71 atoms): 681 s on 16 vCPUs (Intel Xeon).", "relaxations with a learned potential, and not DFT (71 atoms): 29 s on one shared H100.", "rev-vdW-DF2 relaxation of a slab, 6 runs (56 to 71 atoms): 27 to 99 s each on 16 vCPUs (AMD EPYC, Intel Xeon).", "rev-vdW-DF2 single point on a slab, with a search for lower electronic states, 3 runs (56 to 71 atoms): 19 to 690 s each on 16 vCPUs (AMD EPYC, Intel Xeon).", "r²SCAN+rVV10 single point on a slab, with a search for lower electronic states, 2 runs (56 to 71 atoms): 134 to 210 s each on 16 vCPUs (AMD EPYC, Intel Xeon).", "optB88-vdW single point on a slab, with a search for lower electronic states, 2 runs (56 to 71 atoms): 45 to 76 s each on 16 vCPUs (AMD EPYC, Intel Xeon).", "RPBE single point on a slab, with a search for lower electronic states, 2 runs (56 to 71 atoms): 64 to 65 s each on 16 vCPUs (Intel Xeon).", "rev-vdW-DF2 force constants of an adsorbate by finite differences in the DFT code, 3 runs (71 atoms): 258 to 657 s each on 16 vCPUs (AMD EPYC, Intel Xeon)."]}